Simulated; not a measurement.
{"formula": "Ce3Sn5", "space_group": "Cmcm", "property": "magnetic moments under pressure", "method": {"name": "r²SCAN, from cells of slightly less and more volume with the shape and atoms relaxed, at 0 K", "program": "dft", "known_error": "In our tests of r²SCAN on three strongly magnetic metals, the net moment's fall with pressure was within 12% of the measured one in two of them, but three times too small in YFe₂, and in 29 crystals whose d ln m/d ln V was 1 or more, another meta-GGA found no magnetic order in half, and typically differed by a factor of two in the rest."}, "notes": ["The values leave out spin–orbit coupling.", "The remaining notes are on the crystal's structure and ground state.", "r²SCAN leaves the 4f electron of trivalent Ce at the Fermi level, which can make an insulator a metal. A partly filled 4f shell has several states in r²SCAN, and a calculation can end in one that is up to 0.1 eV per atom above the lowest.", "r²SCAN can give a metal moments that are too large, or that the real one lacks, and can choose the wrong order."], "caution": "The crystal's structure or ground state is in some doubt; see the notes after the results.", "values": {"log_moment_slope_with_log_volume": 0.59, "hydrostatic_bulk_modulus_GPa": 56.4}, "structure": {"cell": {"a": 10.355, "b": 8.305, "c": 10.537}, "sites": [["Ce", "4c", 0, 0.1357, 0.25], ["Ce", "8e", 0.2971, 0, 0], ["Sn", "4c", 0, 0.5249, 0.25], ["Sn", "8f", 0, 0.1821, 0.5476], ["Sn", "8g", 0.21, 0.7833, 0.25]], "relaxed_in": "r²SCAN", "starting_structure": "a calculated one from the Materials Project"}, "ground_state": {"method": "r²SCAN", "program": "dft", "energy_above_hull_meV_per_atom": 6, "magnetic_order": "ferromagnetic", "kind_of_order_is_decided_in_this_method": false}, "notes_on_the_results": {"notes": ["With 2% less and more volume (steps of 0.02 in ln V), and the shape and atoms relaxed, in the same magnetic order, the pressure changes by +1.18 and −1.08 GPa, which is a bulk modulus of 56.4 GPa. Each 1% of volume changes a by 0.33%, b by 0.34% and c by 0.33%.", "The integral of the spin density's size, which is 0.45 μB per atom, changes by −1.17% when squeezed and by +1.18% when stretched, so d ln m/d ln V is 0.59. The net moment changes by −0.039 and +0.039 μB per formula unit.", "The remaining notes are on the crystal's structure and ground state.", "The magnetic order is undecided, since the lowest states are too close to rank with confidence."]}, "run_times": {"this_property": ["r²SCAN relaxation in a fixed cell, 9 runs (16 atoms, 192 k-points, spin-polarised): from 12 min (3 steps) to 26 min (5 steps) on 16 vCPUs (Intel Xeon), summing to 2.7 h."]}}